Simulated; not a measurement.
{"material": "amorphous Si₁O₁.₇₁N₀.₁₉ on GaSb", "family": "amorphous insulators on silicon, germanium and other cubic channels", "design": {"channel": "GaSb", "host": "Si", "guest": null, "share": 0.4, "nitrogen": 0.1}, "what": "one periodic stack of amorphous Si₁O₁.₇₁N₀.₁₉ and GaSb(001), with two interfaces", "formula": "Ga48N12O116Sb40Si61", "method": "A stack is periodic, with two abrupt interfaces on GaSb(001), and has no native oxide, interlayer, hydrogen or fixed charge. Both of the channel's faces end in Ga. The insulator has just enough extra anions to take the electrons of the faces' cut bonds. The insulator was melted and quenched between the faces by the learned potential PET-MAD, with every mass set to 25 u, under restraints that keep the channel whole, its back bonds free of anions, the anions apart and the film unpolarised. Then r²SCAN relaxed it for up to about eight steps at one k-point, with the channel's inner planes held, and lined up the two sides by the potentials at their atoms. The insulator's edges are medians over 6 cells of the glass alone, which PET-MAD quenched and r²SCAN relaxed. They are from PBE0 with 1/ε∞ of exact exchange, in one snapshot of PET-MAD's zero-point and 300 K vibrations. The channel's edges are HSE06's at r²SCAN's lattice, with the valence edge raised as spin–orbit coupling raises r²SCAN's. The code is our DFT code, but for the channel's lattice and spin–orbit shift and the glass's ε∞, which are VASP's.", "check_against_measurements": {"summary": "This method failed its check, against internal photoemission from one group on 12 channels and photoemission from seven groups on silicon. Between channels, a change in the insulator's conduction edge over the channel's valence edge was 0.68 eV off (root mean square), where 0.5 was allowed and predicting no change gives 0.70. A change of insulator was 0.69 eV off for electrons, against 0.64, and 0.87 for holes, against 0.92. Without silica, both were about twice as far off as predicting no change. Against internal photoemission, the conduction edges of insulators other than silica lay 0.5 eV too low on silicon, on average, and 0.5 eV too high on germanium. Barriers for holes were 0.7 eV too high on average, and Al₂O₃'s and HfO₂'s on silicon 0.9 to 2.3 eV too high. Nine of the alloy channels weren't compared, SiGe among them. The channel's gap, which the barrier for electrons subtracts, is unchecked, as are the density, the permittivity and the bonds.", "properties": {}}, "caveats": ["The potential feels no long-range field, and it sets where the ions near the interface end up, and so the interface's dipole. Melting eight pairs again in r²SCAN moved their mean barriers by up to 0.7 eV, and the standard errors leave that out.", "A stack has a gap if r²SCAN gives it over 0.3 eV at its one k-point. The others are averaged in, and the mean is unsound if they are the majority.", "By our own rule, a cell is partly crystallised if its cations' strongest Bragg peak is over half a perfect crystal's. Glassy ones have 0.15 to 0.4 of it, and some lie between.", "The hybrid's gaps of these glasses can miss those of real films by about 2 eV either way. Silica's is 9.9 eV against a measured 8.9 (Afanas'ev and Stesmans, 2000)."], "this_stack": {"electron_barrier_ev": 3.409, "hole_barrier_ev": 4.621, "r2scan_gap_at_one_k_point_ev": 0.668}, "mean_of_all_stacks": {"electron_barrier_ev": 3.683, "hole_barrier_ev": 4.347, "percent_with_a_gap": 80.0}, "partly_crystallised": false, "strongest_bragg_peak_of_the_cations": 0.146, "mean_atom_of_the_channel_faces": {"bonds_to_insulator_anions": 1.812, "bonds_to_insulator_cations": 0.188, "bonds_along_the_face": 0.0, "share_with_under_four_bonds": 0.312}, "largest_force_left_ev_angstrom": 0.123, "quench_ps": 13.8, "structure_from_learned_potential": {"lattice_angstrom": [[12.272, 0.0, 0.0], [0.0, 12.272, 0.0], [0.0, 0.0, 34.55]], "sites_fractional": [["Ga", 0.0464, 0.0524, 0.4274], ["Ga", 0.2436, 0.2459, 0.4601], ["Ga", 0.9901, 0.4707, 0.4487], ["Ga", 0.2794, 0.768, 0.4346], ["Ga", 0.4807, 0.9861, 0.438], ["Ga", 0.8153, 0.2307, 0.4559], ["Ga", 0.4352, 0.471, 0.4583], ["Ga", 0.7362, 0.7374, 0.4427], ["Sb", 0.1215, 0.3573, 0.4008], ["Sb", 0.3638, 0.135, 0.4026], ["Sb", 0.1251, 0.8733, 0.3974], ["Sb", 0.377, 0.6072, 0.3985], ["Sb", 0.6239, 0.3679, 0.416], ["Sb", 0.873, 0.1224, 0.3915], ["Sb", 0.6166, 0.8645, 0.3976], ["Sb", 0.8708, 0.6093, 0.4035], ["Ga", 0.0012, 0.2543, 0.3525], ["Ga", 0.2551, 0.0034, 0.3553], ["Ga", 0.991, 0.7408, 0.357], ["Ga", 0.2358, 0.4908, 0.3564], ["Ga", 0.505, 0.2536, 0.361], ["Ga", 0.739, 0.9904, 0.3538], ["Ga", 0.4935, 0.7425, 0.3538], ["Ga", 0.7393, 0.4864, 0.3606], ["Sb", 0.125, 0.125, 0.3108], ["Sb", 0.375, 0.375, 0.3108], ["Sb", 0.125, 0.625, 0.3108], ["Sb", 0.375, 0.875, 0.3108], ["Sb", 0.625, 0.125, 0.3108], ["Sb", 0.875, 0.375, 0.3108], ["Sb", 0.625, 0.625, 0.3108], ["Sb", 0.875, 0.875, 0.3108], ["Ga", 0.0, 0.0, 0.2664], ["Ga", 0.25, 0.25, 0.2664], ["Ga", 0.0, 0.5, 0.2664], ["Ga", 0.25, 0.75, 0.2664], ["Ga", 0.5, 0.0, 0.2664], ["Ga", 0.75, 0.25, 0.2664], ["Ga", 0.5, 0.5, 0.2664], ["Ga", 0.75, 0.75, 0.2664], ["Sb", 0.125, 0.375, 0.222], ["Sb", 0.375, 0.125, 0.222], ["Sb", 0.125, 0.875, 0.222], ["Sb", 0.375, 0.625, 0.222], ["Sb", 0.625, 0.375, 0.222], ["Sb", 0.875, 0.125, 0.222], ["Sb", 0.625, 0.875, 0.222], ["Sb", 0.875, 0.625, 0.222], ["Ga", 0.0, 0.25, 0.1776], ["Ga", 0.25, 0.0, 0.1776], ["Ga", 0.0, 0.75, 0.1776], ["Ga", 0.25, 0.5, 0.1776], ["Ga", 0.5, 0.25, 0.1776], ["Ga", 0.75, 0.0, 0.1776], ["Ga", 0.5, 0.75, 0.1776], ["Ga", 0.75, 0.5, 0.1776], ["Sb", 0.125, 0.125, 0.1332], ["Sb", 0.375, 0.375, 0.1332], ["Sb", 0.125, 0.625, 0.1332], ["Sb", 0.375, 0.875, 0.1332], ["Sb", 0.625, 0.125, 0.1332], ["Sb", 0.875, 0.375, 0.1332], ["Sb", 0.625, 0.625, 0.1332], ["Sb", 0.875, 0.875, 0.1332], ["Ga", 0.0008, 0.9974, 0.0885], ["Ga", 0.2553, 0.2439, 0.0903], ["Ga", 0.9982, 0.5053, 0.0904], ["Ga", 0.2555, 0.7389, 0.0882], ["Ga", 0.5077, 0.9983, 0.0893], ["Ga", 0.7536, 0.2445, 0.0897], ["Ga", 0.4947, 0.5085, 0.0877], ["Ga", 0.7526, 0.7469, 0.0884], ["Sb", 0.1273, 0.37, 0.0484], ["Sb", 0.3858, 0.1265, 0.046], ["Sb", 0.1122, 0.8559, 0.0462], ["Sb", 0.3634, 0.6147, 0.0394], ["Sb", 0.6333, 0.3789, 0.0485], ["Sb", 0.8721, 0.1175, 0.0437], ["Sb", 0.632, 0.8792, 0.043], ["Sb", 0.8926, 0.6386, 0.0449], ["Ga", 0.975, 0.2741, 0.0079], ["Ga", 0.2727, 0.9628, 0.0149], ["Ga", 0.9914, 0.7876, 0.9822], ["Ga", 0.261, 0.4228, 0.9942], ["Ga", 0.4798, 0.2946, 0.0079], ["Ga", 0.7409, 0.0137, 0.9945], ["Ga", 0.4839, 0.7659, 0.0054], ["Ga", 0.8006, 0.4701, 0.0149], ["O", 0.8747, 0.4635, 0.6544], ["O", 0.5468, 0.0481, 0.6985], ["O", 0.2064, 0.2933, 0.8786], ["O", 0.9113, 0.6415, 0.766], ["O", 0.1792, 0.6905, 0.8074], ["Si", 0.7749, 0.1844, 0.807], ["Si", 0.663, 0.1561, 0.9194], ["O", 0.7821, 0.7083, 0.6992], ["O", 0.8939, 0.4643, 0.7293], ["Si", 0.3394, 0.9157, 0.6666], ["N", 0.5273, 0.6097, 0.6457], ["O", 0.7772, 0.3294, 0.5467], ["N", 0.8901, 0.1862, 0.5056], ["O", 0.7586, 0.7033, 0.5523], ["Si", 0.785, 0.1964, 0.5379], ["Si", 0.9784, 0.5655, 0.7363], ["O", 0.5411, 0.1274, 0.9035], ["O", 0.3169, 0.5851, 0.7618], ["Si", 0.5057, 0.6631, 0.838], ["O", 0.7062, 0.0785, 0.8219], ["Si", 0.3815, 0.1119, 0.8055], ["O", 0.9249, 0.8087, 0.8108], ["Si", 0.2201, 0.8631, 0.7172], ["O", 0.2589, 0.4579, 0.537], ["Si", 0.7268, 0.0036, 0.5902], ["O", 0.0441, 0.145, 0.8701], ["O", 0.7735, 0.6721, 0.8291], ["O", 0.1019, 0.5541, 0.7532], ["Si", 0.9571, 0.433, 0.8888], ["Si", 0.9125, 0.7406, 0.692], ["O", 0.8862, 0.4357, 0.4893], ["O", 0.4076, 0.7904, 0.5243], ["O", 0.8716, 0.8805, 0.5233], ["Si", 0.3243, 0.4937, 0.5766], ["N", 0.7232, 0.2609, 0.9023], ["Si", 0.409, 0.2999, 0.6719], ["O", 0.608, 0.2252, 0.7328], ["Si", 0.6919, 0.9841, 0.8534], ["O", 0.7926, 0.1157, 0.5762], ["Si", 0.016, 0.1231, 0.498], ["O", 0.0883, 0.1741, 0.9437], ["Si", 0.5059, 0.1406, 0.7303], ["O", 0.1914, 0.2329, 0.6285], ["O", 0.4291, 0.4072, 0.7752], ["Si", 0.6304, 0.0306, 0.5117], ["Si", 0.6939, 0.7913, 0.7197], ["Si", 0.0822, 0.891, 0.904], ["N", 0.9893, 0.623, 0.6899], ["Si", 0.5398, 0.7474, 0.66], ["O", 0.3668, 0.8733, 0.9867], ["O", 0.1963, 0.0456, 0.983], ["O", 0.7964, 0.1845, 0.7613], ["O", 0.3851, 0.681, 0.8555], ["O", 0.7464, 0.0207, 0.8958], ["Si", 0.7626, 0.6031, 0.5837], ["O", 0.084, 0.4219, 0.6581], ["O", 0.8818, 0.3735, 0.9897], ["O", 0.7443, 0.8727, 0.8397], ["N", 0.8009, 0.884, 0.5944], ["O", 0.0834, 0.5766, 0.5413], ["Si", 0.2975, 0.1487, 0.6212], ["O", 0.3374, 0.626, 0.5682], ["O", 0.2419, 0.3183, 0.7597], ["Si", 0.2679, 0.2536, 0.7205], ["Si", 0.3756, 0.6613, 0.5235], ["N", 0.741, 0.7932, 0.7663], ["O", 0.8676, 0.5304, 0.5619], ["O", 0.1677, 0.992, 0.9095], ["N", 0.4674, 0.5746, 0.4999], ["O", 0.7385, 0.5891, 0.9235], ["O", 0.2097, 0.3694, 0.9489], ["O", 0.872, 0.7348, 0.8903], ["Si", 0.3178, 0.6565, 0.8953], ["O", 0.4164, 0.9561, 0.9166], ["Si", 0.7351, 0.2107, 0.7215], ["O", 0.6721, 0.5155, 0.597], ["Si", 0.4046, 0.8451, 0.9411], ["Si", 0.7352, 0.3454, 0.8656], ["N", 0.5086, 0.989, 0.4936], ["O", 0.8946, 0.1768, 0.825], ["O", 0.651, 0.6983, 0.4846], ["O", 0.9637, 0.0055, 0.4765], ["O", 0.1424, 0.9473, 0.7406], ["O", 0.9439, 0.8165, 0.7297], ["O", 0.0844, 0.2878, 0.8167], ["O", 0.1012, 0.0903, 0.5331], ["Si", 0.7819, 0.7954, 0.632], ["O", 0.3967, 0.0595, 0.8481], ["O", 0.4988, 0.5458, 0.7232], ["O", 0.2908, 0.9727, 0.5219], ["O", 0.6499, 0.7943, 0.6388], ["O", 0.5044, 0.3922, 0.6694], ["O", 0.4385, 0.8328, 0.6517], ["Si", 0.8477, 0.8031, 0.5583], ["Si", 0.8606, 0.6405, 0.9234], ["O", 0.6863, 0.4975, 0.6914], ["O", 0.6707, 0.1135, 0.9637], ["O", 0.9585, 0.94, 0.8967], ["Si", 0.0246, 0.1726, 0.8242], ["O", 0.1825, 0.1512, 0.7238], ["O", 0.1955, 0.6297, 0.8812], ["O", 0.3448, 0.918, 0.7149], ["O", 0.3621, 0.56, 0.9235], ["O", 0.6904, 0.5096, 0.5181], ["N", 0.0933, 0.1671, 0.4599], ["O", 0.5597, 0.4885, 0.9347], ["O", 0.8947, 0.8219, 0.656], ["Si", 0.123, 0.695, 0.8495], ["O", 0.1175, 0.4999, 0.4745], ["O", 0.709, 0.9103, 0.6999], ["O", 0.9741, 0.3219, 0.9133], ["O", 0.0661, 0.0912, 0.7904], ["Si", 0.4379, 0.5345, 0.7644], ["O", 0.5028, 0.5823, 0.8013], ["O", 0.3661, 0.8772, 0.4576], ["Si", 0.6658, 0.0207, 0.6794], ["Si", 0.998, 0.1945, 0.9104], ["O", 0.5603, 0.6442, 0.56], ["Si", 0.5555, 0.5099, 0.6829], ["O", 0.1128, 0.8197, 0.866], ["Si", 0.6347, 0.54, 0.9004], ["Si", 0.8041, 0.4433, 0.5246], ["O", 0.8488, 0.8386, 0.4495], ["O", 0.7828, 0.3123, 0.6986], ["O", 0.7328, 0.992, 0.4833], ["Si", 0.9901, 0.6073, 0.5701], ["O", 0.5685, 0.954, 0.8633], ["O", 0.4786, 0.0941, 0.7736], ["O", 0.3271, 0.3744, 0.4612], ["O", 0.9591, 0.7337, 0.5665], ["Si", 0.8636, 0.9996, 0.9205], ["N", 0.4114, 0.4123, 0.9848], ["O", 0.5692, 0.7661, 0.8186], ["Si", 0.9947, 0.5208, 0.6542], ["O", 0.0812, 0.8204, 0.9432], ["O", 0.4535, 0.4668, 0.5871], ["N", 0.4018, 0.2147, 0.7122], ["O", 0.3227, 0.0343, 0.6456], ["O", 0.5126, 0.7764, 0.9527], ["Si", 0.3251, 0.3489, 0.7939], ["O", 0.2578, 0.6472, 0.4994], ["O", 0.6676, 0.1615, 0.5166], ["Si", 0.8511, 0.9311, 0.4813], ["O", 0.2533, 0.4441, 0.6121], ["O", 0.2941, 0.1684, 0.9294], ["O", 0.942, 0.5379, 0.9166], ["O", 0.3673, 0.2401, 0.8149], ["O", 0.0021, 0.6425, 0.8449], ["O", 0.2856, 0.1864, 0.5065], ["O", 0.6516, 0.4476, 0.8685], ["Si", 0.8929, 0.7161, 0.8444], ["Si", 0.8829, 0.7709, 0.7683], ["Si", 0.1989, 0.6416, 0.7646], ["O", 0.2728, 0.0617, 0.7866], ["Si", 0.2768, 0.297, 0.9175], ["O", 0.886, 0.6971, 0.9645], ["Si", 0.8059, 0.439, 0.6939], ["O", 0.6388, 0.9821, 0.5556], ["Si", 0.4757, 0.0276, 0.8835], ["Si", 0.6984, 0.7738, 0.8127], ["O", 0.5738, 0.6346, 0.8766], ["Si", 0.5439, 0.5608, 0.5975], ["O", 0.6679, 0.0191, 0.6322], ["Si", 0.1803, 0.5402, 0.5115], ["O", 0.7524, 0.1117, 0.6918], ["O", 0.8969, 0.1249, 0.9276], ["Si", 0.1909, 0.0897, 0.9402], ["O", 0.0213, 0.5771, 0.6133], ["O", 0.4026, 0.2277, 0.6319], ["Si", 0.2384, 0.0929, 0.5335], ["O", 0.7151, 0.2921, 0.8225], ["O", 0.2532, 0.4245, 0.823], ["O", 0.8366, 0.9402, 0.9612], ["O", 0.0676, 0.4513, 0.864], ["Si", 0.1646, 0.0653, 0.76], ["N", 0.2786, 0.3474, 0.683], ["O", 0.3966, 0.3518, 0.9101], ["O", 0.853, 0.4103, 0.862], ["O", 0.2011, 0.7437, 0.7349], ["Si", 0.1966, 0.3618, 0.6439], ["Si", 0.5979, 0.6101, 0.5134], ["O", 0.5727, 0.7501, 0.7066], ["Si", 0.4336, 0.454, 0.9373], ["O", 0.2827, 0.1111, 0.5773], ["Si", 0.395, 0.9096, 0.5036], ["Si", 0.1518, 0.3673, 0.8455], ["O", 0.2166, 0.8569, 0.6692], ["O", 0.8074, 0.6661, 0.6212], ["O", 0.3155, 0.7685, 0.9203]]}, "structure_after_r2scan": {"lattice_angstrom": [[12.272, 0.0, 0.0], [0.0, 12.272, 0.0], [0.0, 0.0, 34.55]], "sites_fractional": [["Ga", 0.0443, 0.0476, 0.425], ["Ga", 0.2425, 0.2464, 0.4562], ["Ga", 0.989, 0.4737, 0.4477], ["Ga", 0.282, 0.7707, 0.4316], ["Ga", 0.4806, 0.9857, 0.4363], ["Ga", 0.8104, 0.2331, 0.4516], ["Ga", 0.4375, 0.4732, 0.4582], ["Ga", 0.7332, 0.7402, 0.4406], ["Sb", 0.1196, 0.3594, 0.4009], ["Sb", 0.3654, 0.1339, 0.4018], ["Sb", 0.1253, 0.8712, 0.3962], ["Sb", 0.3779, 0.6068, 0.398], ["Sb", 0.6279, 0.3685, 0.4158], ["Sb", 0.873, 0.1215, 0.3897], ["Sb", 0.6126, 0.864, 0.3962], ["Sb", 0.8712, 0.6125, 0.4037], ["Ga", 0.0015, 0.2547, 0.3518], ["Ga", 0.2559, 0.0033, 0.3547], ["Ga", 0.9903, 0.7402, 0.3563], ["Ga", 0.2358, 0.4919, 0.3559], ["Ga", 0.5064, 0.2524, 0.3603], ["Ga", 0.7378, 0.9891, 0.3531], ["Ga", 0.4912, 0.7409, 0.3529], ["Ga", 0.7425, 0.4877, 0.3601], ["Sb", 0.125, 0.125, 0.3108], ["Sb", 0.375, 0.375, 0.3108], ["Sb", 0.125, 0.625, 0.3108], ["Sb", 0.375, 0.875, 0.3108], ["Sb", 0.625, 0.125, 0.3108], ["Sb", 0.875, 0.375, 0.3108], ["Sb", 0.625, 0.625, 0.3108], ["Sb", 0.875, 0.875, 0.3108], ["Ga", 0.0, 0.0, 0.2664], ["Ga", 0.25, 0.25, 0.2664], ["Ga", 0.0, 0.5, 0.2664], ["Ga", 0.25, 0.75, 0.2664], ["Ga", 0.5, 0.0, 0.2664], ["Ga", 0.75, 0.25, 0.2664], ["Ga", 0.5, 0.5, 0.2664], ["Ga", 0.75, 0.75, 0.2664], ["Sb", 0.125, 0.375, 0.222], ["Sb", 0.375, 0.125, 0.222], ["Sb", 0.125, 0.875, 0.222], ["Sb", 0.375, 0.625, 0.222], ["Sb", 0.625, 0.375, 0.222], ["Sb", 0.875, 0.125, 0.222], ["Sb", 0.625, 0.875, 0.222], ["Sb", 0.875, 0.625, 0.222], ["Ga", 0.0, 0.25, 0.1776], ["Ga", 0.25, 0.0, 0.1776], ["Ga", 0.0, 0.75, 0.1776], ["Ga", 0.25, 0.5, 0.1776], ["Ga", 0.5, 0.25, 0.1776], ["Ga", 0.75, 0.0, 0.1776], ["Ga", 0.5, 0.75, 0.1776], ["Ga", 0.75, 0.5, 0.1776], ["Sb", 0.125, 0.125, 0.1332], ["Sb", 0.375, 0.375, 0.1332], ["Sb", 0.125, 0.625, 0.1332], ["Sb", 0.375, 0.875, 0.1332], ["Sb", 0.625, 0.125, 0.1332], ["Sb", 0.875, 0.375, 0.1332], ["Sb", 0.625, 0.625, 0.1332], ["Sb", 0.875, 0.875, 0.1332], ["Ga", 0.0039, 0.9956, 0.0886], ["Ga", 0.2547, 0.2451, 0.0897], ["Ga", 0.9983, 0.5056, 0.0895], ["Ga", 0.2498, 0.7419, 0.0859], ["Ga", 0.5093, 0.9994, 0.0878], ["Ga", 0.7513, 0.2464, 0.0901], ["Ga", 0.4919, 0.5092, 0.0878], ["Ga", 0.7567, 0.7446, 0.0884], ["Sb", 0.1351, 0.3781, 0.0462], ["Sb", 0.3878, 0.1327, 0.0441], ["Sb", 0.1075, 0.8634, 0.0404], ["Sb", 0.3662, 0.6189, 0.0371], ["Sb", 0.6344, 0.3838, 0.0485], ["Sb", 0.8772, 0.1226, 0.0452], ["Sb", 0.6419, 0.8801, 0.0417], ["Sb", 0.9015, 0.6475, 0.0438], ["Ga", 0.9709, 0.2875, 0.0117], ["Ga", 0.2764, 0.9713, 0.0131], ["Ga", 0.9842, 0.8305, 0.973], ["Ga", 0.2701, 0.4353, 0.9911], ["Ga", 0.4841, 0.3016, 0.006], ["Ga", 0.7593, 0.0146, 0.9945], ["Ga", 0.494, 0.7689, 0.0043], ["Ga", 0.8007, 0.4818, 0.0165], ["O", 0.8784, 0.469, 0.653], ["O", 0.5556, 0.0543, 0.6956], ["O", 0.2203, 0.2992, 0.8752], ["O", 0.9192, 0.6541, 0.7633], ["O", 0.1948, 0.6914, 0.8045], ["Si", 0.779, 0.1888, 0.807], ["Si", 0.6779, 0.1592, 0.9194], ["O", 0.787, 0.7158, 0.6973], ["O", 0.8985, 0.4762, 0.7276], ["Si", 0.3443, 0.9245, 0.6646], ["N", 0.5309, 0.6172, 0.6447], ["O", 0.7757, 0.3309, 0.5439], ["N", 0.8868, 0.1914, 0.5005], ["O", 0.7573, 0.7001, 0.5505], ["Si", 0.7839, 0.1988, 0.5339], ["Si", 0.9836, 0.5763, 0.7339], ["O", 0.5552, 0.1296, 0.9045], ["O", 0.3199, 0.5851, 0.7545], ["Si", 0.5116, 0.6793, 0.8365], ["O", 0.7045, 0.0903, 0.8248], ["Si", 0.3975, 0.1198, 0.8046], ["O", 0.936, 0.8194, 0.8079], ["Si", 0.2276, 0.8728, 0.7162], ["O", 0.2621, 0.4585, 0.5357], ["Si", 0.731, 0.0057, 0.5867], ["O", 0.0486, 0.1669, 0.8691], ["O", 0.7849, 0.6838, 0.8267], ["O", 0.107, 0.5622, 0.7501], ["Si", 0.9725, 0.4401, 0.8911], ["Si", 0.9164, 0.7492, 0.6891], ["O", 0.8842, 0.4434, 0.4876], ["O", 0.4005, 0.7948, 0.5225], ["O", 0.8674, 0.8655, 0.5165], ["Si", 0.325, 0.4982, 0.5754], ["N", 0.735, 0.2643, 0.9013], ["Si", 0.4123, 0.3069, 0.6694], ["O", 0.612, 0.2359, 0.7275], ["Si", 0.7015, 0.9905, 0.8546], ["O", 0.7969, 0.1156, 0.5712], ["Si", 0.0127, 0.1252, 0.4944], ["O", 0.1127, 0.1724, 0.9408], ["Si", 0.5134, 0.1473, 0.727], ["O", 0.1925, 0.24, 0.6277], ["O", 0.4406, 0.4172, 0.7747], ["Si", 0.6276, 0.0328, 0.5102], ["Si", 0.7007, 0.8007, 0.7177], ["Si", 0.0941, 0.9066, 0.8958], ["N", 0.9934, 0.6319, 0.6872], ["Si", 0.5444, 0.7556, 0.6585], ["O", 0.3803, 0.8774, 0.989], ["O", 0.2274, 0.0182, 0.9682], ["O", 0.7893, 0.1798, 0.7608], ["O", 0.3964, 0.7056, 0.8569], ["O", 0.7623, 0.0293, 0.8958], ["Si", 0.7635, 0.6029, 0.5827], ["O", 0.0867, 0.4288, 0.6575], ["O", 0.8764, 0.3803, 0.9914], ["O", 0.7568, 0.8855, 0.8369], ["N", 0.8035, 0.885, 0.5897], ["O", 0.0821, 0.5704, 0.5393], ["Si", 0.2983, 0.1565, 0.6188], ["O", 0.3353, 0.6301, 0.5668], ["O", 0.2567, 0.3205, 0.7593], ["Si", 0.276, 0.2586, 0.7192], ["Si", 0.3724, 0.6646, 0.5219], ["N", 0.7497, 0.8049, 0.764], ["O", 0.8672, 0.5292, 0.5609], ["O", 0.1817, 0.0063, 0.8962], ["N", 0.4669, 0.5795, 0.4991], ["O", 0.7487, 0.6066, 0.9204], ["O", 0.2238, 0.3726, 0.9462], ["O", 0.8882, 0.7457, 0.8874], ["Si", 0.3259, 0.6712, 0.8954], ["O", 0.4206, 0.9631, 0.9164], ["Si", 0.7403, 0.2163, 0.72], ["O", 0.6711, 0.5175, 0.5957], ["Si", 0.4097, 0.8534, 0.9425], ["Si", 0.7512, 0.3514, 0.8658], ["N", 0.5058, 0.9913, 0.492], ["O", 0.9017, 0.1741, 0.8212], ["O", 0.6498, 0.7028, 0.4834], ["O", 0.9594, 0.0059, 0.4753], ["O", 0.1539, 0.955, 0.7418], ["O", 0.9497, 0.8273, 0.7261], ["O", 0.087, 0.303, 0.8148], ["O", 0.0963, 0.0976, 0.5307], ["Si", 0.7847, 0.7999, 0.6285], ["O", 0.4213, 0.0631, 0.8459], ["O", 0.5098, 0.5541, 0.7223], ["O", 0.2864, 0.9801, 0.5194], ["O", 0.6532, 0.8012, 0.6362], ["O", 0.5062, 0.4005, 0.6671], ["O", 0.4423, 0.8404, 0.6497], ["Si", 0.8468, 0.7997, 0.5543], ["Si", 0.872, 0.6545, 0.9217], ["O", 0.6909, 0.5002, 0.6886], ["O", 0.691, 0.1129, 0.9628], ["O", 0.9699, 0.9578, 0.8893], ["Si", 0.031, 0.1856, 0.8231], ["O", 0.1907, 0.1568, 0.7234], ["O", 0.2061, 0.6419, 0.879], ["O", 0.3524, 0.9272, 0.7128], ["O", 0.3716, 0.5706, 0.9212], ["O", 0.6885, 0.5129, 0.5169], ["N", 0.0921, 0.1628, 0.4563], ["O", 0.5703, 0.5011, 0.9319], ["O", 0.8974, 0.8273, 0.6523], ["Si", 0.1345, 0.702, 0.8459], ["O", 0.1199, 0.4951, 0.4728], ["O", 0.7189, 0.9177, 0.6967], ["O", 0.9937, 0.3344, 0.9185], ["O", 0.0797, 0.1026, 0.7909], ["Si", 0.4424, 0.5436, 0.7622], ["O", 0.4947, 0.6028, 0.7992], ["O", 0.3621, 0.8816, 0.4556], ["Si", 0.6751, 0.0281, 0.6766], ["Si", 0.016, 0.207, 0.912], ["O", 0.5598, 0.6499, 0.5592], ["Si", 0.5603, 0.5166, 0.6812], ["O", 0.1215, 0.8288, 0.8591], ["Si", 0.6472, 0.5514, 0.8981], ["Si", 0.8017, 0.446, 0.5227], ["O", 0.8425, 0.8489, 0.4424], ["O", 0.7959, 0.3188, 0.7003], ["O", 0.7296, 0.9928, 0.482], ["Si", 0.9899, 0.6056, 0.5678], ["O", 0.5833, 0.9515, 0.8681], ["O", 0.4895, 0.1019, 0.7706], ["O", 0.3341, 0.3725, 0.4559], ["O", 0.9589, 0.7313, 0.5627], ["Si", 0.883, 0.0126, 0.9177], ["N", 0.4218, 0.4204, 0.9817], ["O", 0.58, 0.7785, 0.8166], ["Si", 0.9979, 0.5272, 0.6526], ["O", 0.0865, 0.8415, 0.9359], ["O", 0.4539, 0.473, 0.5863], ["N", 0.4079, 0.2187, 0.7087], ["O", 0.3281, 0.0419, 0.6428], ["O", 0.5182, 0.7818, 0.9509], ["Si", 0.3382, 0.3555, 0.7934], ["O", 0.2559, 0.6459, 0.498], ["O", 0.6651, 0.1638, 0.5139], ["Si", 0.8469, 0.9317, 0.4774], ["O", 0.254, 0.4498, 0.611], ["O", 0.3145, 0.1749, 0.9232], ["O", 0.9514, 0.5495, 0.9159], ["O", 0.3846, 0.2481, 0.8144], ["O", 0.0135, 0.6493, 0.8404], ["O", 0.2794, 0.1941, 0.5042], ["O", 0.6727, 0.457, 0.8679], ["Si", 0.9058, 0.7255, 0.8414], ["Si", 0.8917, 0.7834, 0.7656], ["Si", 0.2061, 0.6469, 0.7609], ["O", 0.2862, 0.072, 0.7866], ["Si", 0.2922, 0.3046, 0.9141], ["O", 0.8963, 0.715, 0.9619], ["Si", 0.8113, 0.4455, 0.6929], ["O", 0.6372, 0.9857, 0.5542], ["Si", 0.4884, 0.0308, 0.8844], ["Si", 0.7092, 0.7856, 0.8109], ["O", 0.5846, 0.6397, 0.8722], ["Si", 0.5445, 0.5667, 0.5965], ["O", 0.6779, 0.0248, 0.6295], ["Si", 0.1812, 0.5381, 0.5099], ["O", 0.7598, 0.121, 0.6889], ["O", 0.9147, 0.1355, 0.9286], ["Si", 0.2137, 0.0902, 0.9314], ["O", 0.0228, 0.5801, 0.6111], ["O", 0.4033, 0.2372, 0.6287], ["Si", 0.2334, 0.1002, 0.5312], ["O", 0.7305, 0.3022, 0.8219], ["O", 0.2623, 0.4322, 0.8209], ["O", 0.8667, 0.9461, 0.9589], ["O", 0.082, 0.4595, 0.8657], ["Si", 0.1767, 0.074, 0.7606], ["N", 0.2827, 0.3532, 0.6819], ["O", 0.4093, 0.3647, 0.9063], ["O", 0.8733, 0.4076, 0.8632], ["O", 0.2083, 0.7517, 0.7324], ["Si", 0.1989, 0.3685, 0.6433], ["Si", 0.5974, 0.6151, 0.5126], ["O", 0.5785, 0.7614, 0.7049], ["Si", 0.4446, 0.4649, 0.9349], ["O", 0.2788, 0.1186, 0.5752], ["Si", 0.39, 0.9144, 0.5018], ["Si", 0.1611, 0.3762, 0.844], ["O", 0.2207, 0.8685, 0.6682], ["O", 0.8086, 0.6693, 0.6193], ["O", 0.3168, 0.7785, 0.9224]]}, "definitions": "The barrier for holes is the channel's valence edge less the insulator's, and that for electrons is the insulator's conduction edge less the channel's. By our own rule, the glass's valence edge passes over one filled level for every 20 anions, which in oxides usually puts it 0.2 to 0.7 eV under the highest, and with nitrogen can put it further. Its conduction edge passes over up to as many empty levels that are spread over fewer than ten atoms.", "run_times": ["r²SCAN and HSE06 on the channel's crystal in our DFT code (8 atoms): 64 s on 16 vCPUs (AMD EPYC).", "melt, quench and vibrations of the glass with PET-MAD, 6 runs (119 atoms): 1,652 to 2,579 s each on 4 vCPUs (AMD EPYC).", "r²SCAN relaxation of the glass in our DFT code, 6 runs (119 atoms): 101 to 241 s each on 16 vCPUs (AMD EPYC, Intel Xeon).", "levels of the glass in our DFT code, once with HSE06 and twice with dielectric-dependent PBE0, 6 runs (119 atoms): 208 to 285 s each on 16 vCPUs (AMD EPYC).", "melt and quench of the insulator on the channel with PET-MAD, 10 runs (277 atoms): 861 to 5,136 s each on 16 vCPUs (AMD EPYC, Intel Xeon).", "r²SCAN relaxation of the stack in our DFT code, 10 runs (277 atoms): 436 to 780 s each on 16 vCPUs (AMD EPYC, Intel Xeon)."]}